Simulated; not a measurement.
{"material": "Mo₀.₅W₀.₅Te₂ on PtSSe", "family": "stacked monolayers of transition-metal dichalcogenides", "design": {"first": "PtSSe", "second": "Mo0.5W0.5Te2"}, "what": "The band offsets of one monolayer on another. The barrier for an electron is the second sheet's conduction edge less the first's, and for a hole the first's valence edge less the second's. Where a sheet's two faces are of different elements, the one named last faces the other sheet. A polar sheet's free structure may be given either way up. No sheet's stability was tested. Structures are Cartesian, in Å.", "method": "Each free sheet is relaxed in r²SCAN+rVV10 within its structure type, after a rough relaxation in PBEsol. Its band edges against the vacuum are HSE06's, with r²SCAN's shift by spin–orbit coupling. A slightly strained common cell, relaxed in r²SCAN+rVV10, adds the dipole that joining makes. It stands for a twisted or incommensurate stack, on which the spacing and binding depend. The sheets' mixing of states and screening of each other are left out, as are excitons, and an alloy is one ordered cell. All is in VASP, without spin polarisation.", "check_against_measurements": {"summary": "Five measured barriers for electrons, all between dichalcogenides of Mo, W or Pt, were missed by 0.07 eV on average, and the difference between two that share a sheet by 0.13 eV, against 0.29 for predicting no change. Three are differences of excitons' energies that neglect their binding, so are probably too small (Baranowski 2017, Catanzaro 2023, Zhao 2024), one is converted from a valence offset (Li 2021, with Goryca 2019's gaps), and the only one from tunnelling spectra was missed by 0.26 eV (Zhang 2025). No polar sheet, no sheet of Zr, Hf or Pd, and no gap or binding energy was checked.", "properties": {"barrier for electrons": {"bar": "missed, with only five measured junctions and four independent changes, where it asks for six of each (their error in a change was 0.13 eV, against 0.29 for predicting none)", "least_change_taken_as_resolved": "0.3 eV"}}, "failed": {"barrier for holes": "an error in a change of 1.12 eV, against a bar of 0.35 and 1.07 for predicting no change, mostly through three doubtful measurements among nine"}}, "warnings": ["The telluride alloy is in its prismatic form. Grown crystals with over about 8% of W are distorted semimetals instead (Rhodes et al., arXiv:1610.02480)."], "caution": "Some of these results are doubtful; see the notes after them.", "first": {"name": "PtSSe", "formula": "PtSeS", "structure_type": "octahedra, like CdI₂", "edges_against_the_facing_vacuum_eV": {"r2SCAN": {"valence": -5.9, "conduction": -4.115}, "HSE06": {"valence": -6.179, "conduction": -3.911}, "HSE06_with_spin_orbit_shift": {"valence": -6.042, "conduction": -3.931}}, "edges_in_this_cell's_zone": ["Γ", "0.45 Å⁻¹ from Γ"], "gap_eV": 2.111, "least_direct_gap_eV": 2.29, "vacuum_rise_from_far_to_facing_side_eV": -0.744, "before_relaxing": {"symbols": ["S", "Pt", "Se"], "cell": [[3.4463, 0.0, 0.0], [-1.72315, 2.984583, 0.0], [0.0, 0.0, 16.970596]], "positions": [[-0.0, 1.989722, 7.0], [0.0, 0.0, 8.359818], [1.72315, 0.994861, 9.970596]]}, "relaxed": {"symbols": ["S", "Pt", "Se"], "cell": [[3.606292, 0.0, 0.0], [-1.803146, 3.12314, 0.0], [0.0, 0.0, 16.576884]], "positions": [[-0.0, 2.082093, 7.0], [-0.0, 0.0, 8.224162], [1.803146, 1.041047, 9.576884]]}}, "second": {"name": "Mo0.5W0.5Te2", "formula": "MoWTe4", "structure_type": "trigonal prisms, with the metals ordered in a 2×2 cell", "edges_against_the_facing_vacuum_eV": {"r2SCAN": {"valence": -4.936, "conduction": -3.776}, "HSE06": {"valence": -5.115, "conduction": -3.632}, "HSE06_with_spin_orbit_shift": {"valence": -4.917, "conduction": -3.631}}, "edges_in_this_cell's_zone": ["K", "K"], "gap_eV": 1.286, "least_direct_gap_eV": 1.286, "vacuum_rise_from_far_to_facing_side_eV": 0.0, "before_relaxing": {"symbols": ["Te", "Mo", "Te", "Te", "Mo", "Te", "Te", "W", "Te", "Te", "W", "Te"], "cell": [[7.1788, 0.0, 0.0], [-3.5894, 6.217023, 0.0], [0.0, 0.0, 17.58497]], "positions": [[0.0, 2.072341, 7.0], [0.0, 0.0, 8.792485], [0.0, 2.072341, 10.58497], [-1.7947, 5.180853, 7.0], [-1.7947, 3.108512, 8.792485], [-1.7947, 5.180853, 10.58497], [3.5894, 2.072341, 7.0], [3.5894, 0.0, 8.792485], [3.5894, 2.072341, 10.58497], [1.7947, 5.180853, 7.0], [1.7947, 3.108512, 8.792485], [1.7947, 5.180853, 10.58497]]}, "relaxed": {"symbols": ["Te", "Mo", "Te", "Te", "Mo", "Te", "Te", "W", "Te", "Te", "W", "Te"], "cell": [[7.086138, -5.8e-05, 0.0], [-3.543119, 6.136863, 0.0], [0.0, 0.0, 17.595592]], "positions": [[-0.000896, 2.045103, 7.0], [0.002971, 0.001715, 8.797796], [-0.000896, 2.045103, 10.595592], [-1.772456, 5.113535, 7.0], [-1.768588, 3.070147, 8.797796], [-1.772456, 5.113535, 10.595592], [3.544124, 2.046201, 7.002349], [-0.003405, 6.134897, 8.797796], [3.544124, 2.046201, 10.593243], [1.772564, 5.114632, 7.002349], [1.768154, 3.066465, 8.797796], [1.772564, 5.114632, 10.593243]]}}, "alignment": "type II, with electrons in PtSSe and holes in Mo₀.₅W₀.₅Te₂, 1.05 eV apart", "barriers_from_first_into_second_eV": {"electron": 0.241, "hole": -1.066}, "stack": {"principal_strains": [[-0.0276, -0.0276], [0.0301, 0.0301]], "spacing_A": 3.69, "rigid_binding_meV_per_A2": 15.8, "rise_of_second_sheet_by_the_dipole_eV": -0.059, "before_relaxing": {"symbols": ["S", "Pt", "Se", "S", "Pt", "Se", "S", "Pt", "Se", "S", "Pt", "Se", "S", "Pt", "Se", "S", "Pt", "Se", "S", "Pt", "Se", "S", "Pt", "Se", "S", "Pt", "Se", "S", "Pt", "Se", "S", "Pt", "Se", "S", "Pt", "Se", "S", "Pt", "Se", "Te", "Mo", "Te", "Te", "Mo", "Te", "Te", "W", "Te", "Te", "W", "Te", "Te", "Mo", "Te", "Te", "Mo", "Te", "Te", "W", "Te", "Te", "W", "Te", "Te", "Mo", "Te", "Te", "Mo", "Te", "Te", "W", "Te", "Te", "W", "Te"], "cell": [[12.643339, 0.0, 0.0], [-6.321668, 10.949551, 0.0], [0.0, 0.0, 23.601476]], "positions": [[-1.458846, 8.703489, 7.0], [-2.917692, 10.107278, 8.224162], [-3.403975, 8.141973, 9.576884], [1.94513, 7.861216, 7.0], [0.486283, 9.265004, 8.224162], [1e-06, 7.2997, 9.576884], [5.349106, 7.018943, 7.0], [3.890259, 8.422731, 8.224162], [3.403977, 6.457427, 9.576884], [8.753082, 6.17667, 7.0], [7.294235, 7.580458, 8.224162], [6.807953, 5.615154, 9.576884], [-0.486282, 5.334397, 7.0], [-1.945128, 6.738185, 8.224162], [-2.431411, 4.772881, 9.576884], [2.917694, 4.492124, 7.0], [1.458848, 5.895912, 8.224162], [0.972565, 3.930608, 9.576884], [6.32167, 3.64985, 7.0], [4.862823, 5.053639, 8.224162], [4.376541, 3.088335, 9.576884], [9.725646, 2.807577, 7.0], [8.266799, 4.211366, 8.224162], [7.780517, 2.246061, 9.576884], [0.486282, 1.965304, 7.0], [-0.972564, 3.369093, 8.224162], [11.184493, 1.403788, 9.576884], [3.890258, 1.123031, 7.0], [2.431412, 2.526819, 8.224162], [1.945129, 0.561515, 9.576884], [7.294234, 0.280758, 7.0], [5.835388, 1.684546, 8.224162], [-0.972563, 10.668793, 9.576884], [4.376542, 10.388035, 7.0], [9.239363, 0.842273, 8.224162], [2.431413, 9.82652, 9.576884], [-4.862822, 9.545762, 7.0], [0.0, 0.0, 8.224162], [5.835389, 8.984246, 9.576884], [5.579105, 1.994926, 16.601476], [6.628136, 3.81985, 14.80368], [5.579105, 1.994926, 13.005884], [-0.742564, 9.294625, 16.601476], [6.628135, 0.17, 14.80368], [-0.742564, 9.294625, 13.005884], [2.415949, 3.81985, 16.599127], [-2.846843, 9.294626, 14.80368], [2.415949, 3.81985, 13.008233], [2.415949, 0.17, 16.599127], [3.474827, 1.994925, 14.80368], [2.415949, 0.17, 13.008233], [-0.742565, 5.644776, 16.601476], [0.306467, 7.469701, 14.80368], [-0.742565, 5.644776, 13.005884], [-0.742565, 1.994925, 16.601476], [0.306466, 3.81985, 14.80368], [-0.742565, 1.994925, 13.005884], [8.737619, 7.469701, 16.599127], [9.796496, 1.994925, 14.80368], [8.737619, 7.469701, 13.008233], [8.737619, 3.81985, 16.599127], [-2.846843, 5.644776, 14.80368], [8.737619, 3.81985, 13.008233], [5.579105, 9.294626, 16.601476], [12.949806, 0.17, 14.80368], [5.579105, 9.294626, 13.005884], [5.579105, 5.644775, 16.601476], [6.628136, 7.469701, 14.80368], [5.579105, 5.644775, 13.005884], [8.737618, 0.17, 16.599127], [3.474826, 5.644775, 14.80368], [8.737618, 0.17, 13.008233], [2.41595, 7.469701, 16.599127], [3.474827, 9.294626, 14.80368], [2.41595, 7.469701, 13.008233]]}, "relaxed": {"symbols": ["S", "Pt", "Se", "S", "Pt", "Se", "S", "Pt", "Se", "S", "Pt", "Se", "S", "Pt", "Se", "S", "Pt", "Se", "S", "Pt", "Se", "S", "Pt", "Se", "S", "Pt", "Se", "S", "Pt", "Se", "S", "Pt", "Se", "S", "Pt", "Se", "S", "Pt", "Se", "Te", "Mo", "Te", "Te", "Mo", "Te", "Te", "W", "Te", "Te", "W", "Te", "Te", "Mo", "Te", "Te", "Mo", "Te", "Te", "W", "Te", "Te", "W", "Te", "Te", "Mo", "Te", "Te", "Mo", "Te", "Te", "W", "Te", "Te", "W", "Te"], "cell": [[12.643339, 0.0, 0.0], [-6.321668, 10.949551, 0.0], [0.0, 0.0, 23.903713]], "positions": [[-1.45858, 8.703951, 7.002013], [-2.916593, 10.108709, 8.273972], [-3.399427, 8.147023, 9.68939], [1.94372, 7.860671, 7.002358], [0.486096, 9.264152, 8.276909], [0.001038, 7.30121, 9.697752], [5.350848, 7.018718, 7.001641], [3.889523, 8.420775, 8.274836], [3.407049, 6.453523, 9.695303], [8.755525, 6.17419, 7.001182], [7.296604, 7.579125, 8.272874], [6.812926, 5.613623, 9.693362], [-0.486129, 5.334046, 7.002814], [-1.943496, 6.73841, 8.276514], [-2.432184, 4.773298, 9.696858], [2.919006, 4.494165, 7.002088], [1.45817, 5.896074, 8.27807], [0.968113, 3.931135, 9.696116], [6.322772, 3.65004, 7.0], [4.863812, 5.053877, 8.275995], [4.376605, 3.089612, 9.696378], [9.72532, 2.805099, 7.001665], [8.26778, 4.210325, 8.275886], [7.779517, 2.245249, 9.697348], [0.48589, 1.966759, 7.001497], [-0.973503, 3.369534, 8.27696], [11.178604, 1.400214, 9.690113], [3.889713, 1.125854, 7.001378], [2.430965, 2.529658, 8.275508], [1.941779, 0.565548, 9.686226], [7.291568, 0.280953, 7.000975], [5.834759, 1.685594, 8.275911], [-0.972332, 10.673786, 9.694887], [4.374301, 10.386844, 7.001047], [9.237335, 0.84084, 8.27546], [2.43105, 9.82221, 9.694406], [-4.861809, 9.545779, 7.000796], [-0.000729, 0.000122, 8.272096], [5.838362, 8.980633, 9.684257], [5.576757, 1.994935, 16.902555], [6.626213, 3.819563, 15.140493], [5.578166, 1.992774, 13.377227], [-0.745, 9.294683, 16.902715], [6.626663, 0.169717, 15.140945], [-0.744294, 9.289917, 13.379306], [2.418847, 3.819805, 16.899331], [-2.844855, 9.292768, 15.142908], [2.421164, 3.820296, 13.382444], [2.418503, 0.169967, 16.900664], [3.477395, 1.995058, 15.141906], [2.422874, 0.166229, 13.391056], [-0.74505, 5.644657, 16.903341], [0.304517, 7.46883, 15.142728], [-0.74393, 5.64401, 13.377166], [-0.745161, 1.99506, 16.903423], [0.306415, 3.821327, 15.143069], [-0.739883, 1.999816, 13.38452], [-3.903379, 7.469437, 16.900043], [9.797513, 1.995908, 15.141315], [-3.906546, 7.464438, 13.388929], [8.739979, 3.819692, 16.898927], [-2.844249, 5.64345, 15.141999], [8.739522, 3.820782, 13.380822], [5.576387, 9.294669, 16.903713], [0.305884, 0.171201, 15.144636], [5.573407, 9.298037, 13.390294], [5.576615, 5.64449, 16.90338], [6.625123, 7.468464, 15.143828], [5.57075, 5.644758, 13.380196], [8.739685, 0.170395, 16.899737], [3.475775, 5.645669, 15.142087], [8.740386, 0.174469, 13.383005], [2.418353, 7.469926, 16.899567], [3.473276, 9.296152, 15.142499], [2.415029, 7.472051, 13.382769]]}}, "notes_on_the_results": {"warnings": ["One barrier is too near zero for this method to settle the type of alignment."]}, "run_times": ["r²SCAN+rVV10 relaxation of a free sheet in VASP, on 9×9 k-points (3 atoms): 334 s on 16 vCPUs (Intel Xeon).", "r²SCAN and HSE06 bands of a free sheet in VASP, on 18×18 k-points (3 atoms): 274 s on 16 vCPUs (AMD EPYC).", "r²SCAN bands of a free sheet with spin–orbit coupling in VASP, on 36×36 k-points (3 atoms): 374 s on 16 vCPUs (Intel Xeon).", "r²SCAN+rVV10 relaxation of a free sheet in VASP, on 5×5 k-points (12 atoms): 1,898 s on 16 vCPUs (Intel Xeon).", "r²SCAN and HSE06 bands of a free sheet in VASP, on 6×6 k-points (12 atoms): 557 s on 60 vCPUs (Intel Xeon).", "r²SCAN bands of a free sheet with spin–orbit coupling in VASP, on 6×6 k-points (12 atoms): 683 s on 60 vCPUs (Intel Xeon).", "r²SCAN+rVV10 search for the stack's spacing in VASP, on 2×2 k-points (75 atoms): 2,743 s on 60 vCPUs (AMD EPYC).", "r²SCAN+rVV10 relaxation of the stack in VASP, on 2×2 k-points (75 atoms): 1,610 s on 60 vCPUs (AMD EPYC).", "r²SCAN+rVV10 energy and dipole of the stack in VASP, on 2×2 k-points (75 atoms): 804 s on 60 vCPUs (AMD EPYC).", "r²SCAN+rVV10 energy and dipole of the stack's lower sheet in VASP, on 2×2 k-points (39 atoms): 230 s on 60 vCPUs (Intel Xeon).", "r²SCAN+rVV10 energy and dipole of the stack's upper sheet in VASP, on 2×2 k-points (36 atoms): 1,777 s on 60 vCPUs (Intel Xeon)."]}